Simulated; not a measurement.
{"formula": "CaFe2As2", "space_group": "I4/mmm", "property": "plasma frequency and Fermi velocity", "method": {"name": "r²SCAN", "program": "The DFT code and BoltzTraP2 26.3.1", "known_error": "In our tests on 28 metals, its plasma frequencies missed the measured ones by 13% in the median and were mostly too high, most of all in the magnets Fe and FeSn, at 1.7 and 2.6 times the measured."}, "notes": ["BoltzTraP2 interpolated the bands from 195 irreducible k-points. The sums over the Fermi surface are at 300 K, without spin–orbit coupling, averaged over magnetic domains. The plasma frequency is Drude's, unscreened. All electrons are taken to have one mean free path λ, which isn't calculated. Correlations that make electrons heavier are left out.", "These are the figures of the magnetic order that is given, and can change much with that order.", "The remaining notes are on the crystal's structure and ground state.", "r²SCAN puts the magnetic metals Cr, Fe and Co too low in energy beside many of their compounds, so one that has been made can seem unstable, most of all where that element is among its competing phases.", "In square sheets of Fe in tetrahedra, r²SCAN gives moments that are too large, and often a gap. Real crystals with such sheets are mostly metals, with smaller moments or, as in FeSe and LiFeAs, no magnetic order.", "r²SCAN can give a metal moments that are too large, or that the real one lacks, and can choose the wrong order."], "caution": "Some of these results are doubtful; see the notes after them.", "values": {"plasma_frequency_eV": 1.33, "rms_fermi_velocity_1e5_m_per_s": 3.4, "resistivity_times_mean_free_path_1e-16_ohm_m2": 98.2, "lowest_plasma_frequency_eV": 1.3, "highest_plasma_frequency_eV": 1.38, "resistivity_times_mean_free_path_along_best_axis_1e-16_ohm_m2": 94.4, "resistivity_times_mean_free_path_along_worst_axis_1e-16_ohm_m2": 107}, "measured": ["Measured: plasma energy 1.86 eV (single crystal, in the basal plane, 300 K, ab-plane reflectance)."], "structure": {"cell": {"a": 3.896, "c": 12.244}, "sites": [["Ca", "2a", 0, 0, 0], ["Fe", "4d", 0, 0.5, 0.25], ["As", "4e", 0, 0, 0.3672]], "relaxed_in": "r²SCAN", "starting_structure": "a calculated one from the Materials Project"}, "ground_state": {"method": "r²SCAN", "program": "dft", "energy_above_hull_meV_per_atom": 7, "magnetic_order": "antiferromagnetic"}, "notes_on_the_results": {"notes": ["The plasma frequency is 1.30 eV in the ab plane and 1.38 along c, with a root mean square of 1.33.", "The resistivity times λ is 94.4 × 10⁻¹⁶ Ω m² in the ab plane and 107 along c, with a harmonic mean of 98.2.", "In this method it has few carriers, whose number rests on a slight overlap of the bands, so these figures are only rough.", "The remaining notes are on the crystal's structure and ground state.", "In its magnetic order, a distortion strains the crystal by up to 2.1%, which is averaged out in the structure that is given."]}, "run_times": {"this_property": ["r²SCAN single point with band energies, 3 runs (10 atoms, 504 k-points, spin-polarised): from 47 s (bands at 195 k-points) to 80 s (bands at 320 k-points) on 16 vCPUs, summing to 3.1 min.", "BoltzTraP2, band interpolation and Boltzmann transport, 2 runs (10 atoms, 8 bands): 4 s (80 irreducible k-points) and 4 s (195 irreducible k-points) on 4 vCPUs (AMD EPYC).", "Together these used 50 vCPU-minutes."]}}